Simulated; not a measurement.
{"material": "amorphous Ge₃₂Sn₁₄S₅₄", "nominal_atomic_percent": {"Ge": 32.0, "S": 54.0, "Sn": 14.0}, "how_its_cells_were_made": "A learned potential (a NEP) cooled 6 melts of about 100 atoms (starting temperature 1200 K) at 0.7 K/ps, under 0.3 GPa, and another, PET-MAD, annealed them. VASP, in r²SCAN+rVV10 without spin, then relaxed each glass's atoms and volume at 0 K. The melts were cooled under a load, which was chosen to bring six trial glasses near their measured densities. So fast a quench leaves more disorder than a real glass has, and the composition may really crystallise or unmix.", "cell": "Number 4 of 6. One cell's values scatter about the glass's.", "atoms_in_the_cell": {"Ge": 32, "S": 54, "Sn": 14}, "structure": {"method": "A learned potential's quench, last relaxed in r²SCAN+rVV10 by our DFT code.", "cubic_cell_side_angstrom": 13.491, "positions_angstrom": {"Ge": [[2.19, 10.04, 12.35], [4.82, 0.99, 10.22], [6.63, 2.55, 6.15], [5.44, 9.73, 1.42], [12.91, 5.27, 12.24], [8.81, 9.51, 1.02], [11.8, 1.42, 0.17], [9.35, 1.49, 4.11], [11.57, 0.2, 6.98], [8.07, 9.33, 8.39], [7.14, 7.39, 5.12], [10.26, 7.46, 6.1], [4.1, 10.56, 6.23], [4.84, 0.86, 6.79], [4.7, 5.94, 0.95], [8.13, 12.41, 2.6], [5.64, 5.46, 7.71], [0.83, 9.37, 2.3], [7.54, 12.22, 12.68], [3.18, 2.9, 7.71], [0.7, 2.47, 5.35], [2.87, 5.64, 11.93], [1.68, 10.3, 8.94], [7.84, 1.75, 11.87], [8.91, 3.87, 6.92], [10.46, 4.77, 11.87], [13.23, 6.13, 5.21], [2.69, 13.21, 3.75], [5.25, 1.27, 0.3], [12.26, 10.02, 12.71], [2.36, 3.59, 1.43], [1.62, 13.35, 0.16]], "S": [[7.59, 9.57, 6.24], [3.63, 9.71, 4.15], [4.68, 4.09, 2.16], [10.46, 9.21, 11.7], [12.57, 12.08, 12.07], [2.49, 6.24, 0.77], [10.03, 2.58, 11.26], [12.94, 3.57, 0.46], [4.67, 13.25, 12.04], [6.96, 9.84, 12.94], [13.07, 9.71, 9.01], [9.47, 11.83, 0.69], [2.27, 11.58, 10.68], [9.62, 1.06, 7.58], [5.09, 7.34, 6.34], [4.68, 12.74, 5.14], [3.14, 8.63, 8.82], [6.91, 1.9, 3.93], [11.84, 5.86, 6.93], [2.92, 3.29, 12.58], [0.37, 11.03, 3.89], [6.27, 2.67, 10.32], [2.7, 1.5, 9.59], [5.26, 13.03, 8.54], [10.99, 11.65, 6.37], [1.7, 11.34, 6.97], [5.02, 4.09, 5.87], [0.93, 3.29, 7.36], [9.44, 5.35, 0.29], [5.34, 5.54, 12.32], [0.3, 4.27, 4.04], [13.36, 0.39, 1.73], [9.68, 3.8, 4.71], [8.1, 11.39, 9.12], [2.69, 1.9, 4.65], [6.27, 12.75, 1.15], [10.22, 8.69, 8.22], [3.94, 8.72, 12.32], [12.51, 1.01, 5.08], [3.26, 0.9, 1.59], [7.42, 10.15, 2.91], [5.98, 7.38, 1.99], [1.48, 7.18, 6.13], [6.67, 8.01, 9.57], [3.54, 4.9, 8.86], [9.83, 1.82, 1.73], [8.35, 6.22, 6.85], [13.43, 4.05, 10.31], [0.49, 8.63, 12.27], [12.4, 7.15, 3.47], [12.08, 9.84, 1.44], [9.32, 5.84, 10.25], [12.76, 0.43, 8.84], [2.16, 11.11, 0.83]], "Sn": [[7.12, 4.45, 3.35], [3.49, 7.18, 4.28], [11.44, 4.69, 2.5], [0.95, 2.02, 11.54], [13.11, 9.79, 6.13], [1.45, 6.53, 8.79], [11.47, 7.4, 10.11], [8.32, 12.28, 6.68], [11.34, 2.89, 8.9], [5.05, 10.01, 10.35], [11.35, 11.67, 9.81], [7.64, 7.17, 11.97], [11.77, 12.12, 2.85], [7.95, 3.33, 0.73]]}}, "density": {"method": "The volume that VASP's r²SCAN+rVV10 gave after the learned potential's quench.", "known_error": "It was about 4% under the measured density in 32 chalcogenide glasses and films.", "g_per_cm3": 3.87}, "thermal_conductivity": {"method": "Calculated by the harmonic theory of Allen and Feldman, in r²SCAN+rVV10 without spin, by our plane-wave PAW DFT code. That relaxed the cell's atoms again at its volume, to 0.003 eV/Å, and found its force constants by perturbation theory, at 300 eV and Γ. They were interpolated to 4×4×4 wavevectors, with the long-ranged forces of the Born charges. A mode's diffusivity sums its couplings to the others by the heat flux, and we gave that sum's delta function a Gaussian's standard deviation of 0.52 meV, which is four spacings of the lower half of the modes. The modes have Bose–Einstein statistics, and the structure is frozen at every temperature. Anharmonicity, the long free paths of sound waves, any electrons' heat and a film's interfaces are left out.", "known_error": "It usually reads low, and it failed its check on changes. For about 35 chalcogenide glasses and films at room temperature, it gave a median of about 0.75 of the measured value, and 0.6 to 1.15 for eight in ten. Most bulk selenides read about 0.7, as did Ge₂Sb₂Te₅, the best-measured film, while one laboratory's films and two Te-rich glasses mostly read high. It followed the changes among bulk Ge–Ga–Se glasses, but among like tellurides it did worse than assuming none. Other temperatures are unchecked, and many such glasses soften or crystallise below 600 K.", "at_300_k_w_per_m_k": 0.243, "along_x_y_and_z_at_300_k_w_per_m_k": [0.247, 0.245, 0.236], "by_temperature_w_per_m_k": {"100 K": 0.194, "150 K": 0.22, "200 K": 0.232, "250 K": 0.239, "300 K": 0.243, "400 K": 0.247, "500 K": 0.249, "600 K": 0.25}}, "dielectric_response": {"method": "Perturbation theory in r²SCAN+rVV10 by our DFT code, on one shifted k-point, with the ions' part from the harmonic modes at Γ. One soft mode can dominate that part in a cell.", "known_error": "These weren't checked against measurements, and defect levels in a quenched cell's gap can inflate them. In 99 chalcogenide cells the electronic constant was a median 6% above that of a method in VASP, and the static one 9%. In this cell, the program warned that the k-points may be too few for this response.", "electronic_dielectric_constant": 9.67, "static_dielectric_constant": 25.2, "mean_born_charges_e": {"Ge": 2.49, "S": -2.3, "Sn": 3.16}}, "run_times": ["r²SCAN+rVV10 relaxation, perturbation theory with a field and Allen–Feldman sums in our DFT code (100 atoms): 682 s on 16 vCPUs (AMD EPYC)."]}